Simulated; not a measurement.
{"formula": "HfS2I2", "space_group": "C2/m", "property": "electric field gradients and quadrupole couplings", "method": {"name": "r²SCAN+rVV10", "program": "dft", "known_error": "In our tests on 74 crystals, 83 quadrupole couplings of various elements lay typically 10% from the measured ones, and within 25% four times in five, though small ones can be far off."}, "notes": ["The gradients are for atoms at rest. Vzz is the tensor's principal value of largest size. A coupling is the size of eQVzz/h, for the isotope's tabulated quadrupole moment Q (Stone, IAEA, INDC(NDS)-0833, 2021). A site's number counts its element's sites in the structure's order.", "Spin–orbit coupling is left out, which can move the gradients at and beside Hf and I. In our tests it moved some heavy elements' by next to nothing, and Bi's in Bi₂Se₃ by over half.", "The remaining notes are on the crystal's structure and ground state.", "The gap in r²SCAN+rVV10 is typically 20 to 30% too narrow, by our tests.", "With spin–orbit coupling a gap in r²SCAN+rVV10 is usually too narrow, so it needn't be nearer the real one than the gap without."], "structure": {"cell": {"a": 7.249, "b": 12.256, "c": 7.45, "beta": 110.29}, "sites": [["Hf", "4g", 0, 0.1356, 0], ["S", "4i", 0.1194, 0, 0.2854], ["S", "4i", 0.2884, 0, 0.111], ["I", "8j", 0.2598, 0.2996, 0.2438]], "relaxed_in": "r²SCAN+rVV10", "starting_structure": "a calculated one, made by putting other elements into a structure from the Materials Project or the Crystallography Open Database and relaxing it with the learned potential PET-OMat"}, "values": {"sites": {"Hf": {"Vzz_1e21_V_per_m2": -2.76, "asymmetry": 0.02, "isotope": "177Hf", "quadrupole_coupling_size_MHz": 225, "highest_NQR_line_MHz": 48.2}, "S1": {"Vzz_1e21_V_per_m2": 21.7, "asymmetry": 0.06, "isotope": "33S", "quadrupole_coupling_size_MHz": 36.3, "highest_NQR_line_MHz": 18.2}, "S2": {"Vzz_1e21_V_per_m2": 22.2, "asymmetry": 0.02, "isotope": "33S", "quadrupole_coupling_size_MHz": 37.2, "highest_NQR_line_MHz": 18.6}, "I": {"Vzz_1e21_V_per_m2": -27.0, "asymmetry": 0.77, "Vzz_axis": "at 89° to its shortest bond (to Hf)", "isotope": "127I", "quadrupole_coupling_size_MHz": 449, "highest_NQR_line_MHz": 123}}}, "ground_state": {"method": "r²SCAN+rVV10", "program": "dft", "energy_above_hull_meV_per_atom": 37, "magnetic_order": "none"}, "notes_on_the_results": {"notes": ["By Löwdin's projections, I's p orbital along the axis of Vzz holds 1.87 electrons, and the two across it 1.69 each on average. These counts move charge from anions to cations, so they compare only between sites with like neighbours, and to about 0.03 electron. In our tests an imbalance of under 0.2 electron followed the gradient poorly."]}, "run_times": {"this_property": ["r²SCAN+rVV10 single point with electric field gradients (10 atoms, 135 k-points): 16 s on 16 vCPUs (Intel Xeon).", "r²SCAN+rVV10 single point (10 atoms, 135 k-points): 19 s on 16 vCPUs (Intel Xeon).", "Together these used 9.3 vCPU-minutes."]}}